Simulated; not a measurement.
{"formula": "MgO", "space_group": "Fm-3m", "property": "an insulator's onset of absorption, refractive index and limiting solar efficiency", "method": {"name": "an absorption spectrum, starting from the crystal as relaxed in r²SCAN", "program": "dft", "settings": {"gap": "own", "wavelength": 589, "thickness": 500}, "run_in": "r²SCAN", "by_quantity": ["optical gap: r²SCAN with independent particles and r²SCAN's gap, where absorption reaches 1 per μm", "birefringence: r²SCAN with independent particles and r²SCAN's gap, at 589 nm; in size", "birefringence: r²SCAN with independent particles and r²SCAN's gap, at long wavelengths; in size", "electronic permittivity: r²SCAN with independent particles and r²SCAN's gap", "refractive index: r²SCAN with independent particles and r²SCAN's gap, at 589 nm", "refractive index: r²SCAN with independent particles and r²SCAN's gap, at long wavelengths"], "in_general": "Direct transitions are summed as independent particles, usually on r²SCAN's bands, and all are moved by one shift, to the chosen method's least direct gap. Excitons, local fields, phonons and spin–orbit coupling are left out. Abbe numbers are typically a quarter too high, and absorption near the edge is often only half the measured. The DFT code gives the shifted dielectric function and the gap's transitions, from few k-points, since it interpolates by k·p theory. Our own scripts work out the absorption, indices, Kane energy and a film's limiting efficiency under NREL's ASTM G173 spectrum."}, "values": {"photon_energy_at_which_absorption_reaches_1_per_μm_in_eV": 5.69, "height_of_the_onset_of_absorption_above_the_band_gap_in_eV": 0.01, "Kane_energy_of_the_transition_across_the_least_direct_gap_in_eV": 12.29, "spread_of_the_onset_of_absorption_between_polarisations_in_eV": 0, "absorption_coefficient_at_589_nm_in_per_μm": 0, "limiting_solar_efficiency_of_a_film_500_nm_thick_in_%": 0, "refractive_index_at_589_nm": 1.74, "refractive_index_at_589_nm_if_that_lies_below_the_direct_gap": 1.74, "long-wave_refractive_index_by_independent_particles": 1.72, "electronic_permittivity_by_independent_particles": 2.96, "birefringence_at_589_nm": 0, "birefringence_at_589_nm_if_that_lies_below_the_direct_gap": 0, "long-wave_birefringence_by_independent_particles": 0, "Abbe_number": 55.7}, "structure": {"cell": {"a": 4.204}, "sites": [["Mg", "4a", 0, 0, 0], ["O", "4b", 0.5, 0.5, 0.5]], "relaxed_in": "r²SCAN", "starting_structure": "a measured one from the Crystallography Open Database"}, "notes_on_the_results": {"notes": ["Optical spectrum by independent particles, in the DFT code with r²SCAN, without excitons, local fields, phonons or spin–orbit coupling. The least direct gap is the same as in r²SCAN, 5.68 eV. That is also its band gap.", "The transition across r²SCAN's least direct gap, at Γ, is allowed: its Kane energy 2|p|²/m is 12.29 eV, as a mean over polarisations. That is summed over the 3 transitions within about 0.03 eV of the lowest.", "Averaged over polarisations, absorption reaches 1 per μm (10⁴ cm⁻¹) at 5.69 eV, which is 0.01 eV above the band gap of 5.68 eV, and 10 per μm at 6.35 eV. At 589 nm (2.10 eV) there is none.", "Up to 13 eV, the mean ε₂ has peaks of 3.3 at 9.7 eV and 5.4 at 12.0 eV.", "With the ions held, the mean permittivity is 2.96 in the static limit, for a long-wave index of 1.72. At 589 nm the refractive index is 1.74. The index rises by 0.0133 from 656 to 486 nm, for an Abbe number of 55.7.", "So wide a gap takes little sunlight: a film 500 nm thick would have a limiting efficiency of 0.0%."]}, "run_times": {"this_calculation": ["r²SCAN single point with independent-particle optics, 2 runs (2 atoms, 10×10×10 k-mesh): 2 s (6 empty bands) and 2 s (1 k-point for the optics, 5 empty bands) on 4 vCPUs (Intel Xeon)."]}}